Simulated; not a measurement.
{"formula": "Ni3RuAl4", "space_group": "P4/mmm", "property": "orbital make-up of the electronic states", "method": {"name": "r²SCAN, with Löwdin's projections of the states", "program": "our DFT code", "known_error": "In our tests on 61 crystals, our DFT code and VASP agreed within 0.05 eV on a centre and 1 point on a share nine times in ten, but another choice of orbitals often changes a share by 10 to 60% of itself, and typically moves a centre by 0.1 eV, or by 0.3 for an early metal's d and 0.7 for a metal's p."}, "notes": ["Our DFT code projects the states on free atoms' orbitals, made orthogonal by Löwdin's method, and our own script averages over energy, so counts and shares are approximate.", "A shell's centre is the mean energy of the middle 80% of its filled states, over all its element's atoms, and its marks are the means around their 10% and 90% points. Its count includes its share of the bonds, so a formally empty shell has one too.", "Energies are from the Fermi level, and states are counted down to −12 eV, or −17 for Al 3p. A shell may have gaps between its marks, so its centre is a mean and needn't be a level. Weight in a distant band can pull a mark far out, and the centre too.", "Densities of states are of both spins, and are converged to about 5%, except beside narrow peaks and in dips. Those at the Fermi level are averaged over about 0.1 eV, so beside a steep edge they take in its tail.", "The rest of the states lies in shells that aren't named, such as most elements' outer s, or in no orbital, as between the atoms. Most metals' empty p shells aren't projected on, so their neighbours' counts and shares take in part of that weight."], "structure": {"cell": {"a": 2.959, "c": 11.138}, "sites": [["Ni", "1a", 0, 0, 0], ["Ni", "2g", 0, 0, 0.2422], ["Ru", "1b", 0, 0, 0.5], ["Al", "2h", 0.5, 0.5, 0.1228], ["Al", "2h", 0.5, 0.5, 0.3724]], "relaxed_in": "r²SCAN", "starting_structure": "a calculated one from the Alexandria database"}, "values": {"filled_shells": {"Ni 3d": {"electrons_per_atom": 8.9, "centre_eV": -2.42, "lower_mark_eV": -4.0, "upper_mark_eV": -1.2}, "Ru 4d": {"electrons_per_atom": 7.7, "centre_eV": -2.48, "lower_mark_eV": -5.3, "upper_mark_eV": -0.8}, "Al 3p": {"electrons_per_atom": 2.3, "centre_eV": -4.43, "lower_mark_eV": -8.2, "upper_mark_eV": -1.3}}, "states_at_the_fermi_level_per_eV_per_atom": 0.41, "mean_states_per_eV_per_atom_in_ranges_from_the_fermi_level": {"−1.5 to 0 eV": 0.6, "−0.3 to 0 eV": 0.38, "0 to 0.3 eV": 0.46, "0 to 1.5 eV": 0.27}, "shares_at_the_fermi_level_percent": {"Ni 3d": 46, "Al 3p": 27, "Ru 4d": 16, "the rest": 11}, "states_at_the_fermi_level_per_eV_per_atom_of_its_element": {"Ni 3d": 0.5, "Ru 4d": 0.53, "Al 3p": 0.22}}, "ground_state": {"method": "r²SCAN", "program": "our DFT code", "energy_above_hull_meV_per_atom": 32, "magnetic_order": "none"}, "notes_on_the_results": {"notes": ["Within 1.5 eV of the Fermi level the density of states, per eV and atom and averaged over about 0.1 eV, is highest (0.98) at −0.90 eV. Within 1.5 eV of the Fermi level it is lowest (0.19) at +0.95 eV."]}, "run_times": {"this_property": ["Our DFT code, r²SCAN single point with density of states (8 atoms, 576 k-points, 2,904-point k-mesh for the density of states): 13 s on 16 vCPUs (AMD EPYC)."]}}